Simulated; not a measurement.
{"formula": "MgFe2(PO4)2", "space_group": "P1", "property": "band gap", "method": {"name": "HSE06, without phonons or spin–orbit coupling", "program": "dft", "known_error": "In our tests on 44 magnetic insulators of 3d metals, HSE06 missed the measured gap, mostly an edge of absorption, by 0.7 eV on average, and was usually too wide."}, "notes": ["Whether the gap is direct is judged in the zone of the magnetic cell, which is twice as large as the crystal's primitive cell and folds its bands.", "Excitations within a partly filled d shell can absorb light far below this gap.", "The remaining notes are on the crystal's structure and ground state.", "r²SCAN+U can choose the wrong magnetic order, or give one to a crystal that really has none."], "structure": {"cell": {"a": 4.986, "b": 5.132, "c": 6.54, "alpha": 74.91, "beta": 87.43, "gamma": 67.2}, "sites": [["Mg", "1a", 0, 0, 0], ["Fe", "1a", 0.2293, 0.2887, 0.3586], ["Fe", "1a", 0.6544, 0.7954, 0.747], ["P", "1a", 0.3198, 0.4079, 0.8433], ["P", "1a", 0.5993, 0.6791, 0.2756], ["O", "1a", 0.1148, 0.7362, 0.7689], ["O", "1a", 0.1995, 0.2625, 0.0402], ["O", "1a", 0.3011, 0.6762, 0.2246], ["O", "1a", 0.333, 0.2319, 0.6812], ["O", "1a", 0.5612, 0.8789, 0.4261], ["O", "1a", 0.6327, 0.3889, 0.8812], ["O", "1a", 0.7178, 0.8057, 0.0682], ["O", "1a", 0.8104, 0.3692, 0.3843]], "relaxed_in": "r²SCAN+U (U = 2.5 eV on Fe)", "starting_structure": "a calculated one from the Materials Project"}, "values": {"band_gap_eV": 3.39, "gap_type": "direct", "least_direct_gap_eV": 3.39, "sizes_of_the_largest_moments_within_atomic_spheres_μB": {"Fe": 3.46}}, "ground_state": {"method": "r²SCAN+U", "program": "dft", "energy_above_hull_meV_per_atom": 37, "band_gap_eV": 2.68, "magnetic_order": "antiferromagnetic"}, "run_times": {"this_property": ["HSE06 single point with band energies (26 atoms, 30 k-points, bands at 6 k-points, spin-polarised): 2.0 min on 16 vCPUs (AMD EPYC)."]}}